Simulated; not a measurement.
{"series": "Exchange of H in SiH2(SiH3)2 with a co-reactant, in the gas", "what_changes": "the co-reactant", "about": "These values are gathered from the members' own records, and the series may have further members that aren't given here. A pair of members is compared in the methods that have both. The methods disagree on it if two put it in opposite orders, each by more than any stated margin, and it's otherwise too close to tell if one is within that margin. Signs are counted likewise. A percentage is null where the mean size is within the margin. Agreement between methods doesn't show that they're right.", "quantities": [{"quantity": "the reaction's enthalpy at 298 K, in kJ/mol", "methods_and_checks": ["Single points, in Gaussian bases, on PBE0-D3(BJ) structures, with shared vibrational and spin–orbit terms. CCSD(T) is in a triple-zeta basis, with MP2's correction to quadruple zeta. A member may never have been made. The check that follows covers only the members that are marked as within it. On 30 measured exchange enthalpies (nearly all the mean, per ligand, of replacing all of a centre's halides, methyls or hydrides with HF or water), ωB97M-V is off by a mean of 5 kJ/mol (11%), and passes the marks that were set beforehand."], "members": [{"member": "HF, which leaves F on the centre and gives H–H", "note": "It's within the check.", "ωB97M-V": -96.2, "PBE0-D3(BJ)": -85.9, "r²SCAN-D4": -100.4, "ωB97M(2)": -94.3, "CCSD(T)": -95.1}, {"member": "NH3, which leaves NH2 on the centre and gives H–H", "note": "It's within the check.", "ωB97M-V": -22.1, "PBE0-D3(BJ)": -17.5, "r²SCAN-D4": -22.9, "ωB97M(2)": -20.9, "CCSD(T)": -21.8}, {"member": "H2O, which leaves OH on the centre and gives H–H", "note": "It's within the check.", "ωB97M-V": -55.8, "PBE0-D3(BJ)": -48.4, "r²SCAN-D4": -59.3, "ωB97M(2)": -54.8, "CCSD(T)": -55.8}], "agreement": {"margin": 4.0, "all methods": {"on_each_member's_sign": {"agree": 3, "disagree": 0}, "on_each_pair's_order": {"agree": 3, "disagree": 0}}, "PBE0-D3(BJ) against ωB97M-V": {"on_each_member's_sign": {"agree": 3, "disagree": 0}, "on_each_pair's_order": {"agree": 3, "disagree": 0}, "mean_difference": 7.43, "mean_absolute_difference_as_percent_of_the_mean_size": 12.8, "mean_absolute_difference_in_changes_between_members_as_percent_of_their_mean_size": 7.7}, "r²SCAN-D4 against ωB97M-V": {"on_each_member's_sign": {"agree": 3, "disagree": 0}, "on_each_pair's_order": {"agree": 3, "disagree": 0}, "mean_difference": -2.83, "mean_absolute_difference_as_percent_of_the_mean_size": 4.9, "mean_absolute_difference_in_changes_between_members_as_percent_of_their_mean_size": 4.6}, "ωB97M(2) against ωB97M-V": {"on_each_member's_sign": {"agree": 3, "disagree": 0}, "on_each_pair's_order": {"agree": 3, "disagree": 0}, "mean_difference": 1.37, "mean_absolute_difference_as_percent_of_the_mean_size": 2.4, "mean_absolute_difference_in_changes_between_members_as_percent_of_their_mean_size": 1.2}, "CCSD(T) against ωB97M-V": {"on_each_member's_sign": {"agree": 3, "disagree": 0}, "on_each_pair's_order": {"agree": 3, "disagree": 0}, "mean_difference": 0.467, "mean_absolute_difference_as_percent_of_the_mean_size": 0.8, "mean_absolute_difference_in_changes_between_members_as_percent_of_their_mean_size": 1.5}}}, {"quantity": "the saddle point's enthalpy over the separate reactants at 298 K, in kJ/mol", "methods_and_checks": ["Single points, in Gaussian bases, on PBE0-D3(BJ) structures, with shared vibrational and spin–orbit terms. CCSD(T) is in a triple-zeta basis, with MP2's correction to quadruple zeta. A member may never have been made. The check that follows covers only the members that are marked as within it. A check on 9 measured activation energies (of β-hydride elimination from alkyls of B, Al and Ga, and of the decay of SiH4, Si2H6 and GeH4) missed its marks, as only 5 gave a saddle in PBE0. With ωB97M-V added for such saddles, 9 of the same cases give one, and ωB97M-V is off by a mean of 10 kJ/mol (6.3%), and most on Si2H6, whose saddle lies under its products. Its changes between like molecules are 83% off, and too few are clear for a verdict. Any complex of the two reactants isn't calculated here. Where a Lewis acid meets a base such as NH3 or H2O, the barrier from their complex can be higher by 100 kJ/mol or more."], "members": [{"member": "HF, which leaves F on the centre and gives H–H", "ωB97M-V": 128.7, "PBE0-D3(BJ)": 125.6, "r²SCAN-D4": 114.4, "ωB97M(2)": 135.8, "CCSD(T)": 143.2}, {"member": "NH3, which leaves NH2 on the centre and gives H–H", "ωB97M-V": 151.6, "PBE0-D3(BJ)": 137.5, "r²SCAN-D4": 139.5, "ωB97M(2)": 159.5, "CCSD(T)": 162.5}, {"member": "H2O, which leaves OH on the centre and gives H–H", "ωB97M-V": 147.0, "PBE0-D3(BJ)": 137.8, "r²SCAN-D4": 132.7, "ωB97M(2)": 154.8, "CCSD(T)": 158.5}], "agreement": {"margin": 4.0, "all methods": {"on_each_member's_sign": {"agree": 3, "disagree": 0}, "on_each_pair's_order": {"agree": 2, "disagree": 0, "too_close_to_tell": 1}}, "PBE0-D3(BJ) against ωB97M-V": {"on_each_member's_sign": {"agree": 3, "disagree": 0}, "on_each_pair's_order": {"agree": 2, "disagree": 0, "too_close_to_tell": 1}, "mean_difference": -8.8, "mean_absolute_difference_as_percent_of_the_mean_size": 6.2, "mean_absolute_difference_in_changes_between_members_as_percent_of_their_mean_size": 48.0}, "r²SCAN-D4 against ωB97M-V": {"on_each_member's_sign": {"agree": 3, "disagree": 0}, "on_each_pair's_order": {"agree": 3, "disagree": 0}, "mean_difference": -13.6, "mean_absolute_difference_as_percent_of_the_mean_size": 9.5, "mean_absolute_difference_in_changes_between_members_as_percent_of_their_mean_size": 9.6}, "ωB97M(2) against ωB97M-V": {"on_each_member's_sign": {"agree": 3, "disagree": 0}, "on_each_pair's_order": {"agree": 3, "disagree": 0}, "mean_difference": 7.6, "mean_absolute_difference_as_percent_of_the_mean_size": 5.3, "mean_absolute_difference_in_changes_between_members_as_percent_of_their_mean_size": 3.5}, "CCSD(T) against ωB97M-V": {"on_each_member's_sign": {"agree": 3, "disagree": 0}, "on_each_pair's_order": {"agree": 2, "disagree": 0, "too_close_to_tell": 1}, "mean_difference": 12.3, "mean_absolute_difference_as_percent_of_the_mean_size": 8.6, "mean_absolute_difference_in_changes_between_members_as_percent_of_their_mean_size": 15.7}}}]}